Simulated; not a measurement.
{"formula": "NiRh4", "space_group": "Immm", "property": "electric field gradients and quadrupole couplings", "method": {"name": "r²SCAN", "program": "our DFT code", "known_error": "In our tests on 74 crystals, none a known magnet or with a U, 83 quadrupole couplings lay typically 10% from the measured ones, but small ones can be far off, and in four salts with nearly degenerate d orbitals Fe's Mössbauer splittings were mostly 1.6 to 3 times too large."}, "notes": ["The gradients are for atoms at rest. Vzz is the tensor's principal value of largest size. A coupling is the size of eQVzz/h, for the isotope's tabulated quadrupole moment Q (Stone, IAEA, INDC(NDS)-0833, 2021). A site's number counts its element's sites in the structure's order.", "The gradient at Ni is less sure than the known error says. In our repeats of gradients over 0.3 × 10²¹ V/m² that passed our other checks, our DFT code's and VASP's sizes differed by over a quarter at 17 of 48 sites of Ni and 12 of 44 of Ir, against 4% of all others.", "The gradients are those of the magnetic state, whose order, uneven filling of the orbitals or slight distortion can give a site a gradient or an asymmetry that the structure's symmetry forbids. Where it makes a site's atoms differ, the largest is given. An NQR line leaves out the hyperfine field of that order, which would split it.", "The remaining notes are on the crystal's structure and ground state.", "Another structure of this formula, one from Alexandria in space group I4/m, lies 5 meV per atom below the crystal.", "r²SCAN can give a metal moments that are too large, or that the real one lacks, and can choose the wrong order."], "caution": "Some of these results are doubtful; see the notes after them.", "structure": {"cell": {"a": 2.67, "b": 3.741, "c": 13.24}, "sites": [["Ni", "2a", 0, 0, 0], ["Rh", "4i", 0, 0, 0.1977], ["Rh", "4i", 0, 0, 0.4032]], "relaxed_in": "r²SCAN", "starting_structure": "a calculated one from the Alexandria database"}, "values": {"sites": {"Ni": {"Vzz_1e21_V_per_m2": -1.54, "asymmetry": 0.36, "Vzz_axis": "along b", "isotope": "61Ni", "quadrupole_coupling_size_MHz": 6.02, "highest_NQR_line_MHz": 3.08}, "Rh1": {"Vzz_1e21_V_per_m2": -1.65, "asymmetry": 0.57}, "Rh2": {"Vzz_1e21_V_per_m2": -1.38, "asymmetry": 0.7}}}, "ground_state": {"method": "r²SCAN", "program": "our DFT code", "energy_above_hull_meV_per_atom": 30, "magnetic_order": "ferromagnetic"}, "notes_on_the_results": {"notes": ["By Löwdin's projections, Ni's d orbitals hold 8.70 electrons, and dxy + dx²−y² − (dxz + dyz)/2 − dz² is −0.02, with z along the axis of Vzz. These counts move charge from anions to cations, so they compare only between sites with like neighbours, and to about 0.03 electron. A positive imbalance makes Vzz more positive, but uneven p orbitals, which aren't counted, often outweigh it.", "At Rh1 and Rh2, a coarser mesh of k-points may change the gradient by up to a quarter, or by 0.04 × 10²¹ V/m² where it is small."]}, "run_times": {"this_property": ["Our DFT code, r²SCAN single point with electric field gradients, 2 runs (5 atoms, spin-polarised): 57 s (3,125 k-points) and 2.7 min (7,500 k-points) on 16 vCPUs (Intel Xeon).", "Our DFT code, r²SCAN single point (5 atoms, 1,280 k-points, spin-polarised): 99 s on 4 vCPUs (Intel Xeon).", "Together these used 66 vCPU-minutes."]}}